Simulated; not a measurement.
{"formula": "Ba6Ge2ON", "space_group": "Fm-3m", "property": "relaxed structure and formation energy", "method": {"name": "r²SCAN+rVV10", "program": "dft"}, "notes": ["A learned potential took the relaxation's first steps, and DFT finished it. No distortion of lower symmetry was looked for, except any that an order of spins or orbitals brings, so the crystal may be unstable against one.", "The hull is built from a list of measured and predicted phases of these elements, in the same method. Most of those were relaxed by a learned potential and then loosely by DFT, which in a few left the potential's cell as it was.", "The states at the Fermi level are averaged over about 0.1 eV.", "The formation energy is relative to bcc Ba, diamond Ge, O₂ molecules and N₂ molecules.", "Our list of phases has no other structure of this formula, so none was compared."], "structure": {"cell": {"a": 10.767}, "sites": [["Ba", "24e", 0.2513, 0, 0], ["Ge", "8c", 0.25, 0.25, 0.25], ["O", "4a", 0, 0, 0], ["N", "4b", 0.5, 0.5, 0.5]], "relaxed_in": "r²SCAN+rVV10", "before_relaxation": {"source": "a calculated one from the Alexandria database", "space_group": "Fm-3m", "cell": {"a": 10.971}, "sites": [["Ba", "24e", 0.2515, 0, 0], ["Ge", "8c", 0.25, 0.25, 0.25], ["O", "4a", 0, 0, 0], ["N", "4b", 0.5, 0.5, 0.5]]}}, "values": {"formation_energy_eV_per_atom": -1.08, "energy_above_hull_meV_per_atom": 50, "cohesive_energy_eV_per_atom": 3.99, "band_gap_eV": 0.0, "states_at_fermi_level_per_eV_per_atom": 0.72, "unenhanced_sommerfeld_coefficient_mJ_per_K2_per_mol_of_atoms": 1.71, "density_g_per_cm3": 5.32, "volume_Å3_per_atom": 31.2, "magnetic_order": "none", "dimensions_of_bonding": 3, "is_polar": false, "nearest_neighbours_Å": {"Ba–N": 2.68, "Ba–O": 2.71, "Ba–Ge": 3.81}, "neighbours": {"Ba": "1 N at 2.68 Å, 1 O at 2.71 Å (N–Ba–O 180°), 8 Ba (4 at 3.79 and 4 at 3.83 Å) and 4 Ge at 3.81 Å", "Ge": "12 Ba at 3.81 Å [cuboctahedron]", "O": "6 Ba at 2.71 Å [OBa₆ octahedron]", "N": "6 Ba at 2.68 Å [NBa₆ octahedron]"}, "lowest_mixture_of_other_formulas": [{"formula": "Ba3GeO", "space_group": "Pnma", "share_of_atoms": 0.5, "formation_energy_eV_per_atom": -1.563, "structure_is_from": "the Materials Project"}, {"formula": "Ba2Ge", "space_group": "Pnma", "share_of_atoms": 0.203, "formation_energy_eV_per_atom": -0.662, "structure_is_from": "the Materials Project"}, {"formula": "Ba12N7", "space_group": "P2/m", "share_of_atoms": 0.184, "formation_energy_eV_per_atom": -0.672, "structure_is_from": "our own calculations"}, {"formula": "Ba3Ge2N2", "space_group": "P2_1/m", "share_of_atoms": 0.113, "formation_energy_eV_per_atom": -0.808, "structure_is_from": "the Materials Project"}], "energy_above_that_mixture_meV_per_atom": 50}, "notes_on_the_results": {"notes": ["No lower state came from starting with parallel or opposed spins. The first, coarse run had moments, which died in the relaxation."], "on_the_method": {"known_error": "On compounds with a large volume per atom in our tests, it missed measured formation enthalpies by 0.06 eV per atom and volumes by 1.7% on average. Its competing phases and elements may have used any of our builds. Put on one zero, their energies agreed within 0.13 meV per atom in nine of ten, but about one magnetic run in fifty ended in another state."}}, "run_times": {"relaxation_and_ground_state": ["The learned potential PET-MAD, first guess at the structure, which DFT may not use (10 atoms): 12 s on 4 vCPUs (AMD EPYC).", "r²SCAN+rVV10 single point, 6 runs (10 atoms): from 8 s (5×5×5 k-mesh, light settings) to 18 s (5×5×5 k-mesh, spin-polarised, light settings) on 4 vCPUs (Intel Xeon), summing to 77 s.", "r²SCAN+rVV10 single point (20 atoms, 108 k-points, spin-polarised, light settings): 20 s on 16 vCPUs (Intel Xeon).", "r²SCAN+rVV10 relaxation, 3 runs (10 atoms): from 5 s (7×7×7 k-mesh, 3 steps) to 12 s (5×5×5 k-mesh, spin-polarised, 5 steps) on 16 vCPUs (AMD EPYC), summing to 27 s.", "r²SCAN+rVV10 single point with band energies (10 atoms, 5×5×5 k-mesh, bands at 47 k-points): 7 s on 16 vCPUs (AMD EPYC).", "Together these used 20 vCPU-minutes."]}}